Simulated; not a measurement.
{"title": "A matched pair for the selective deposition of Ru: RuO₄, with BuNH₂ as the inhibitor, on TiN(100) and on Si₃N₄", "precursor": "RuO₄ [ruthenium tetroxide]", "inhibitor": "BuNH₂ [butylamine]", "co-reactant": "H₂ [hydrogen]", "series": ["Selective deposition: RuO₄ [ruthenium tetroxide], after each inhibitor, on two surfaces. The first is bare TiN(100), and the second is amorphous Si₃N₄ with 4.3 NH₂ and 4.3 NH per nm²"], "method": "Plane-wave PAW DFT, on periodic slabs. Learned potentials quenched any glass and proposed the poses and paths, and r²SCAN+rVV10 refined the lowest, so it gives the structures, bond lengths and charges. The other functionals' energies are single points on those structures, with hybrids only where the slab has a gap. A lower pose or path may exist, and only a few sorts of first reaction were searched. On a layer those were up to three sorts at what is left of the surface, and one attack on the inhibitor.", "known_errors": "Such calculations failed our test of whether they predict a measured selectivity. A kinetic rule, which we fixed beforehand, turned their energies into a call of growth on one surface, on the other, or with no selectivity. It was right for 22 of 50 published cases (44%), where always saying “no selectivity” is right for 25. Of the 25 selective cases it got 6 and had 3 backwards, and it called 9 of the other 25 selective. Where all the functionals agreed it was right for 19 of 38. On 24 further cases it got 11, as does that same guess. This tests the slabs, the energies and that rule together, and says nothing of any one energy's accuracy. The simpler comparisons of rates that are given here weren't tested themselves, and neither they nor the methods' agreement should be read as a forecast of whether or where a film grows. Each surface is one small, ideal patch, which is taken to stay as it is. A rate is that of the most reactive site that was found, however scarce, so a face with few such sites can seem as reactive as one with many. Steps, grain boundaries, dirt, later reactions, the precursor's decomposition in the gas and the growth of nuclei are left out, so a ratio of first steps' rates isn't a film's selectivity. This method's transition states missed our check against measurements: r²SCAN+rVV10 put 18 of 19, mostly of small molecules on silicon and metals, lower against the gas than experiments do, and was off by 0.38 eV on average (76% of their mean size, or 3.7 decades in a rate at 250 °C), and rev-vdW-DF2 by 0.30 eV (59%). A second check judged r²SCAN+rVV10's mean errors by pass marks that we fixed beforehand. Its measurements are mostly of small molecules, and its desorptions mostly of weakly bound ones, near 200 K. The 55 free-energy barriers to desorption from metals were 22% off, mostly too high, which passes, but is no better than guessing one value for all (rev-vdW-DF2 was 30% off, mostly too low, and misses). Without Au and Ag r²SCAN+rVV10's error is 32%, which would miss. The 31 on bare oxides and graphite were 18% off, which passes (rev-vdW-DF2 was 29% off, and misses). The 20 prefactors of desorption were 1.5 decades off, mostly too high, which only just passes, but is no better than guessing one value for all. The 16 free-energy barriers to a first reaction on metals were 26% off, mostly too low, which misses (rev-vdW-DF2 was 26% off, mostly too low, and misses). The 14 free-energy barriers to a layer's decomposition on metals were 51% off, mostly too high, which misses, and is no better than guessing one value for all (rev-vdW-DF2 was 50% off, and misses). The worst was four times too high, in a perfect layer that left its fragments no free site, and 3 more layers gave no value. The 10 chances that a precursor reacts at a collision were 4.2 decades off, too high in 8, which misses, and is no better than guessing one value for all (rev-vdW-DF2 was 4.0 decades off, too high in 8, and misses). About half of those references are our estimates from the dose that saturates a face, whereas the calculation is for its best site. The 12 chances that H₂ or CH₄ reacts at a collision with a metal were 1.6 decades off, too high in 12, which passes (rev-vdW-DF2 was 1.0 decades off, too high in 10, and passes). The 43 full layers' densities were 27% off, which misses. On metals the outcome was right for 42 of 43 molecules that react on heating, and 18 of 27 that leave whole, which misses. Another 5 of its slowest cases hadn't ended. No rate was checked for a precursor of Mo, Ru or Hf, on a native oxide, or for any precursor on a layer. The Si₃N₄ slab isn't in its lowest form. The values here count from the slab as it was prepared, unless they say otherwise.", "definitions": "Energies are electronic ones, in eV, with no zero-point term. A binding energy, a top and a reaction energy count from the surface and the molecule apart, and are negative where they lie lower. A reaction's top is its highest saddle, or what stands in for one, and its products may lie higher still. Its barrier is that top above the whole molecule's bound state, as it's given. No barrier was searched between that state and the gas or a path's start, so the desorption barrier is taken as the binding's size. A reaction's values are those of the site where its path was followed, and its product may lie lower at another. A table of the fastest reaction's rates takes each method's own fastest at each temperature. But on a layer each reaction's way in from the gas was followed too, and gives the top where it's the harder step. A layer's loss counts from the intact layer, with any co-reactant apart. It's that of one of the better-held molecules, so a weaker one may go sooner, and the last ones later. A method that has no value for it is given r²SCAN+rVV10's in the fates. Those and the uptakes are a freshly dosed layer's, before any co-reactant. A star marks what is bound to the surface, and ·H a molecule or ligand that has taken up a hydrogen.", "rates": {"about": "Rates are by transition-state theory, from each named method's energies on r²SCAN+rVV10's structures, with a value for each temperature. The spread is the range of the methods' logarithms. rev-vdW-DF2 and optB88-vdW are close kin, so their agreement shows little. Gases are ideal, with their translation, rigid rotation, symmetry number and spin. Calculated vibrations are r²SCAN+rVV10's harmonic ones, of the whole molecule and of the surface's light atoms that it engages. A small imaginary one counts as real, and any under 50 cm⁻¹ is raised to that. Vibrations from the clean face are r²SCAN+rVV10's harmonic ones for the same sort of state without the inhibitor, so they leave out any entropy that crowding takes. Estimated vibrations come from a rule of ours, which turns a gas's rigid motions into soft vibrations and is fitted to calculated ones, so their prefactors are only typical ones. On 919 calculated states, most of them outside that fit, it misses the free energy's thermal part by 12% on average (about 13-fold in a rate at 280 °C), and by far more with bulky ligands, so it's shifted to match a like calculated state where there is one. Every site is taken to cover 0.2 nm², to match the calculated one, to ignore its neighbours and to trap each molecule that strikes it while it's empty. Desorption follows from that by detailed balance. “At once” marks a constant over kT/h, about 10¹³ s⁻¹, where this theory fails and no spread is given. A reaction's rate is how fast an unreacted site is converted for good, if that were its only reaction. A product can fall back until its by-product leaves, or until a further step uses it up, which is assumed to take a second. Only the time that a site spends unreacted is counted, so a rate can exceed that step's. A reaction with no barrier, whose product lies below the bound molecule, is taken straight from the gas, with no wait as that molecule, so its rate is an upper limit. A layer's group that leaves as a molecule counts as lost only once it's in the gas. An H atom that splits off an arriving molecule on a metal is assumed not to return. The rate includes the wait for a molecule, so it can't exceed the collisions, and methods that all reach that limit may still differ on the barrier. Tunnelling, other conformers and a weakly bound molecule's free gliding are left out, so the spread isn't the whole error. These are single steps on an ideal face, and not rates of growth.", "celsius": [150, 250, 350], "pressures_Pa": {"precursor": 10, "inhibitor": 100, "co-reactant": 100}}, "surfaces": {"TiN(100)": {"is": "bare TiN(100)", "work_function_eV": {"r²SCAN+rVV10": 2.79}}, "Si₃N₄": {"is": "amorphous Si₃N₄ with 4.3 NH₂ and 4.3 NH per nm²", "note": "This is one patch of 1.2 nm² of one glass, whose sites differ from each other and from other patches'. Its top has tetrahedra that share an edge, which may be unusually reactive.", "slab's_band_edges_from_the_vacuum_eV": {"r²SCAN+rVV10": {"highest_filled": -4.53, "lowest_empty": -0.76}, "HSE06-D3(BJ)": {"highest_filled": -5.15, "lowest_empty": -0.75}}}}, "precursor_on_the_clean_surfaces": {"TiN(100)": {"cell": "1.16 nm², 104 atoms before the gas, 3×3 k-points and 540 eV", "doubts": ["Some of these results are doubtful; see the notes after them."], "whole_molecule": {"held_by": "4 bonds between its O and the face's Ti and 1 bond between its Ru and the face's N", "shortest_distances_Å": {"its O to the face's Ti": 1.73, "its Ru to the face's N": 1.98}, "its_most_stretched_bond": "Ru–O, by 22%", "bader_charge_of_the_bound_molecule_e": -2.63, "binding_energy_eV": {"r²SCAN+rVV10": -8.75, "rev-vdW-DF2": -7.29, "optB88-vdW": -7.72, "spread": "1.46 eV (17%)"}, "vibrations": "calculated", "desorption": {"log10_rate_constant_per_second": {"r²SCAN+rVV10": [-85.8, -66.1, -52.7], "rev-vdW-DF2": [-68.4, -51.9, -40.8], "optB88-vdW": [-73.5, -56.1, -44.3], "spread": [17.4, 14.2, 11.9]}}}, "fastest_reaction_by_r²SCAN+rVV10_at_250_C": {"equation": "RuO₄ → RuO₂* + O* + O*, in which further bonds part too", "doubts": ["Some of these results are doubtful; see the notes after them."], "sort": "scission of its Ru–O bond", "lengths_at_its_top_Å": {"Ru–O, parting": 2.93}, "bader_charge_of_the_gas's_atoms_at_its_end_e": -3.13, "barrier_eV": {"r²SCAN+rVV10": 1.77, "rev-vdW-DF2": 1.67, "optB88-vdW": 1.65, "spread": "0.12 eV (7%)"}, "top_eV": {"r²SCAN+rVV10": -6.99, "rev-vdW-DF2": -5.62, "optB88-vdW": -6.07, "spread": "1.37 eV (20%)"}, "reaction_energy_eV": {"r²SCAN+rVV10": -7.85, "rev-vdW-DF2": -6.43, "optB88-vdW": -6.95, "spread": "1.42 eV (18%)"}, "vibrations": "calculated", "notes_on_the_results": {"doubts": ["By r²SCAN+rVV10 at 250 °C its product mostly falls back, so its rate rests on the assumed further step, and would be higher if that is quicker.", "One of its bonds parts where no saddle was located, so its saddle is that of another stage.", "Bonds other than its own changed too, and the energies include that."]}}, "notes_on_the_results": {"doubts": ["The bound molecule has a bond far longer than in the gas (Ru–O, by 22%), so it's only loosely called whole."]}}, "Si₃N₄": {"cell": "1.16 nm², 105 atoms before the gas, 1×1 k-points and 540 eV", "doubts": ["Some of these results are doubtful; see the notes after them."], "whole_molecule": {"held_by": "2 bonds between its O and the face's Si and 2 bonds between its Ru and the face's N", "shortest_distances_Å": {"its O to the face's Si": 1.71, "its Ru to the face's N": 2.25}, "its_most_stretched_bond": "Ru–O, by 12%", "bader_charge_of_the_bound_molecule_e": -1.37, "binding_energy_eV": {"r²SCAN+rVV10": -1.02, "rev-vdW-DF2": -0.7, "optB88-vdW": -0.89, "HSE06-D3(BJ)": -0.78, "spread": "0.32 eV (31%)"}, "vibrations": "calculated", "desorption": {"log10_rate_constant_per_second": {"r²SCAN+rVV10": [6.9, 9.0, 10.4], "rev-vdW-DF2": [10.8, 12.2, 13.1], "optB88-vdW": [8.5, 10.3, 11.5], "HSE06-D3(BJ)": [9.8, 11.4, 12.4], "spread": [3.9, 3.2]}}}, "fastest_reaction_by_r²SCAN+rVV10_at_250_C": {"equation": "RuO₄ → RuO₄*, with new covalent bonds", "doubts": ["Some of these results are doubtful; see the notes after them."], "sort": "a reaction in which the face's Si–N bond parts", "lengths_at_its_top_Å": {"Si–N, parting": 2.58, "O–N, forming": 2.94, "O–Si, forming": 3.66}, "bader_charge_of_the_gas's_atoms_at_its_end_e": -1.26, "barrier_eV": {"r²SCAN+rVV10": 1.43, "rev-vdW-DF2": 1.03, "optB88-vdW": 1.08, "HSE06-D3(BJ)": 1.33, "spread": "0.40 eV (28%)"}, "top_eV": {"r²SCAN+rVV10": 0.4, "rev-vdW-DF2": 0.33, "optB88-vdW": 0.19, "HSE06-D3(BJ)": 0.55, "spread": "0.36 eV (90%)"}, "reaction_energy_eV": {"r²SCAN+rVV10": -1.44, "rev-vdW-DF2": -0.91, "optB88-vdW": -1.12, "HSE06-D3(BJ)": -1.99, "spread": "1.08 eV (75%)"}, "vibrations": "calculated and estimated", "notes_on_the_results": {"doubts": ["Its top has no imaginary vibration among the atoms that were moved, so it's very flat, or needs more of the face to move.", "Its reaction energy is that of a lower form of the product, to which no way was calculated."]}}, "other_reactions": [{"equation": "N–H* + RuO₄ → N–RuO₃(OH)*", "doubts": ["Some of these results are doubtful; see the notes after them."], "r²SCAN+rVV10": {"reaction_energy_eV": -0.33}, "notes_on_the_results": {"doubts": ["At 250 °C its product mostly falls back.", "The total spin changes on its way, and that crossing wasn't calculated.", "A path with a saddle 0.94 eV lower was passed over, for its poorer product or its other stages."]}}], "notes_on_the_results": {"doubts": ["In r²SCAN+rVV10 both the bound molecule and the face have gained spin, so an electron has probably moved between them, and the binding includes that.", "D3's coefficients for Ru switch near these structures, by a step of about 0.11 eV for each such atom, so HSE06-D3(BJ)'s values are less sure.", "The program warned of the electronic state or energy of the bound molecule (changed order)."]}}}, "inhibitor_on_the_clean_surfaces": {"TiN(100)": {"cell": "1.16 nm², 104 atoms before the gas, 3×3 k-points and 510 eV", "whole_molecule": {"held_by": "1 bond between its N and the face's Ti", "shortest_distances_Å": {"its N to the face's Ti": 2.3}, "bader_charge_of_the_bound_molecule_e": -0.01, "binding_energy_eV": {"r²SCAN+rVV10": -1.34, "rev-vdW-DF2": -1.19, "optB88-vdW": -1.32, "spread": "0.15 eV (11%)"}, "vibrations": "calculated", "desorption": {"log10_prefactor_per_second_at_250_C": 17.9, "log10_rate_constant_per_second": {"r²SCAN+rVV10": [3.2, 6.0, 7.9], "rev-vdW-DF2": [5.0, 7.5, 9.2], "optB88-vdW": [6.2, 8.0]}}}, "fastest_reaction_by_r²SCAN+rVV10_at_250_C": {"equation": "BuNH₂ → C₄H₁₀N* + H*, by N–H scission, with the H going to the face's N", "doubts": ["Some of these results are doubtful; see the notes after them."], "sort": "scission of its N–H bond at the face's N", "lengths_at_its_top_Å": {"N–H, parting": 1.48, "H–N, forming": 1.18}, "bader_charge_of_the_gas's_atoms_at_its_end_e": -0.21, "barrier_eV": {"r²SCAN+rVV10": 1.03, "rev-vdW-DF2": 1.06, "optB88-vdW": 1.1, "spread": "0.07 eV (7%)"}, "top_eV": {"r²SCAN+rVV10": -0.31, "rev-vdW-DF2": -0.12, "optB88-vdW": -0.23, "spread": "0.19 eV (61%)"}, "vibrations": "calculated", "log10_prefactor_per_second_at_250_C": 12.7, "notes_on_the_results": {"doubts": ["By r²SCAN+rVV10 at 250 °C its H could return within a second, so its rate holds only if that H is carried off."]}}, "other_reactions": [{"equation": "BuNH₂ → C₄H₁₀N* + H*, by C–H scission, with the H going to the face's N", "notes_on_the_results": {"doubts": ["At 250 °C its product mostly falls back."]}}, {"equation": "BuNH₂ → C₄H₁₀N* + H*, by C–H scission, on the face's metal atoms", "r²SCAN+rVV10": {"top_eV": 0.42}}]}, "Si₃N₄": {"cell": "1.16 nm², 105 atoms before the gas, 1×1 k-points and 510 eV", "whole_molecule": {"held_by": "1 bond between its N and the face's Si and 1 hydrogen bond between its H and the face's N", "shortest_distances_Å": {"its N to the face's Si": 2.08, "its H to the face's N": 2.15}, "bader_charge_of_the_bound_molecule_e": 0.0, "binding_energy_eV": {"r²SCAN+rVV10": -0.91, "rev-vdW-DF2": -0.82, "optB88-vdW": -0.95, "HSE06-D3(BJ)": -0.92, "ωB97M-V": -0.92, "spread": "0.13 eV (14%)"}, "vibrations": "calculated", "desorption": {"log10_prefactor_per_second_at_250_C": 18.4, "log10_rate_constant_per_second": {"r²SCAN+rVV10": [9.2, 11.0, 12.2], "rev-vdW-DF2": [10.4, 11.9, 12.9], "optB88-vdW": [8.8, 10.6, 11.9], "HSE06-D3(BJ)": [9.2, 11.0, 12.2], "ωB97M-V": [9.2, 10.9, 12.1], "spread": [1.6, 1.3, 1.0]}}}, "fastest_reaction_by_r²SCAN+rVV10_at_250_C": {"equation": "BuNH₂ → C₄H₁₁N*, with new covalent bonds, with further changes of bonds", "doubts": ["Some of these results are doubtful; see the notes after them."], "sort": "a reaction in which the face's N–Si bond parts", "lengths_at_its_top_Å": {"N–Si, parting": 2.35, "N–Si, forming": 2.24}, "bader_charge_of_the_gas's_atoms_at_its_end_e": -0.01, "barrier_eV": {"r²SCAN+rVV10": 0.99, "rev-vdW-DF2": 0.97, "optB88-vdW": 1.0, "HSE06-D3(BJ)": 1.02, "ωB97M-V": 1.03, "spread": "0.06 eV (6%)"}, "top_eV": {"r²SCAN+rVV10": 0.08, "rev-vdW-DF2": 0.15, "optB88-vdW": 0.05, "HSE06-D3(BJ)": 0.1, "ωB97M-V": 0.11, "spread": "0.10 eV"}, "vibrations": "calculated", "log10_prefactor_per_second_at_250_C": 13.2, "notes_on_the_results": {"doubts": ["Bonds other than its own changed too, and the energies include that.", "Its reaction energy is that of a lower form of the product, to which no way was calculated."]}}, "other_reactions": [{"equation": "BuNH₂ → C₄H₁₀N* + H*, by N–H scission, opening one of the face's Si–N bonds", "notes_on_the_results": {"doubts": ["At 250 °C its product mostly falls back."]}}, {"equation": "NH₂* + BuNH₂ → C₄H₁₀N* + NH₃", "doubts": ["Some of these results are doubtful; see the notes after them."], "r²SCAN+rVV10": {"top_eV": 0.91, "reaction_energy_with_the_by_product_in_the_gas_eV": -0.2}, "notes_on_the_results": {"doubts": ["A stretch of its way has no located saddle, and a higher one may lie there."]}}]}}, "inhibitor_layers": {"TiN(100)": {"form": "a layer of C₄H₁₀N from BuNH₂, held by N–Ti bonds (BuNH₂ → C₄H₁₀N* + ½ H₂)", "doubts": ["Some of these results are doubtful; see the notes after them."], "molecules_in_the_cell": 10, "molecules_per_nm2": 5.6, "height_Å": 7.4, "bonds_to_the_face": {"N–Ti": {"for_each_molecule": 1.0, "mean_Å": 1.93}}, "share_of_the_face_hidden_from_above": 1.0, "widest_opening_from_above_Å": 0.0, "widest_opening_with_one_missing_Å": 2.0, "energy_of_adding_the_first_eV": {"r²SCAN+rVV10": -0.93, "rev-vdW-DF2": -0.72, "optB88-vdW": -0.91, "spread": "0.21 eV (23%)"}, "loss_by_heat": {"equation": "C₄H₁₀N* → C₄H₉N + H*", "top_eV": {"r²SCAN+rVV10": 1.2, "rev-vdW-DF2": 1.07, "optB88-vdW": 1.11, "spread": "0.13 eV (11%)"}, "note": "In r²SCAN+rVV10 its top is crossed far faster than this, and the rate is set by the escape of what leaves.", "reaction_energy_with_the_by_product_adsorbed_eV": {"r²SCAN+rVV10": 1.16, "rev-vdW-DF2": 1.04, "optB88-vdW": 1.07, "spread": "0.12 eV (10%)"}, "reaction_energy_with_the_by_product_in_the_gas_eV": {"r²SCAN+rVV10": 2.5, "rev-vdW-DF2": 2.2, "optB88-vdW": 2.46, "spread": "0.30 eV (12%)"}, "vibrations": "calculated", "log10_rate_per_molecule_per_second": {"r²SCAN+rVV10": [-8.7, 0.1], "rev-vdW-DF2": [-5.1, -0.6, 2.5], "optB88-vdW": [-8.2, -3.1, 0.4]}}, "loss_by_H₂": {"equation": "C₄H₁₀N* + H₂ → BuNH₂ + H* (one of its paths)", "top_eV": {"r²SCAN+rVV10": 0.58, "rev-vdW-DF2": 0.6, "optB88-vdW": 0.67, "spread": "0.09 eV (16%)"}, "reaction_energy_with_the_by_product_in_the_gas_eV": {"r²SCAN+rVV10": 1.28, "rev-vdW-DF2": 1.15, "optB88-vdW": 1.44, "spread": "0.29 eV (23%)"}, "vibrations": "calculated"}, "notes_on_the_results": {"doubts": ["The program warned of the cell with 11 molecules (density in vacuum)."]}}, "Si₃N₄": {"doubts": ["Some of these results are doubtful; see the notes after them."], "height_Å": 4.5, "bonds_to_the_face": {"N–Si": {"for_each_molecule": 1.0, "mean_Å": 2.02}}, "hydrogen_bonds": {"its N–H to the face's N": {"for_each_molecule": 1.0, "mean_Å": 2.07}}, "share_of_the_face_hidden_from_above": 0.51, "widest_opening_from_above_Å": 5.2, "widest_opening_with_one_missing_Å": 8.0, "face's_protons_left_in_the_cell": {"N–H": 15}, "energy_of_adding_the_first_eV": {"r²SCAN+rVV10": -1.47, "rev-vdW-DF2": -1.35, "optB88-vdW": -1.51, "HSE06-D3(BJ)": -1.39}, "loss_by_heat": {"equation": "C₄H₁₁N* → C₄H₈ + H₂N* + H*", "doubts": ["Some of these results are doubtful; see the notes after them."], "top_eV": {"r²SCAN+rVV10": 1.62, "rev-vdW-DF2": 1.58, "optB88-vdW": 1.61, "HSE06-D3(BJ)": 1.74, "ωB97M-V": 1.71, "spread": "0.16 eV (10%)"}, "reaction_energy_with_the_by_product_in_the_gas_eV": {"r²SCAN+rVV10": 0.42, "rev-vdW-DF2": 0.4, "optB88-vdW": 0.5, "HSE06-D3(BJ)": 0.58, "ωB97M-V": 0.41, "spread": "0.18 eV (43%)"}, "vibrations": "calculated", "log10_rate_per_molecule_per_second": {"r²SCAN+rVV10": [-5.8, -2.3, 0.0], "rev-vdW-DF2": [-5.3, -1.9, 0.4], "optB88-vdW": [-5.5, 0.2], "HSE06-D3(BJ)": [-7.1, -0.9], "ωB97M-V": [-6.8, -3.1, -0.7]}, "notes_on_the_results": {"doubts": ["Another proposed path, which might be lower, came to nothing in DFT.", "The layer is crowded, in that its weakest molecule gains 0.8 eV less than a lone one in r²SCAN+rVV10. Any one molecule's loss can relieve that, so a fast loss may only thin the layer."]}}, "notes_on_the_results": {"doubts": ["The layer that we call full hides 51% of the face, not counting the face's own groups, and has an opening 5.2 Å wide. Molecules in another form might fill that."]}}}, "precursor_on_a_full_layer": {"TiN(100)": {"note": "These take the layer as given, though r²SCAN+rVV10 doesn't show it to stay at 350 °C.", "cell": "1.78 nm², with 310 atoms in the slab and its layer, 2×2 k-points and a cutoff of 540 eV", "not_searched": ["No further reaction was searched, since in the learned potential the precursor reacts freely with the face itself."], "whole_molecule": {"held_by": "bonding of its O to the face's Ti and hydrogen bonding of its O to an inhibitor's H", "shortest_distances_Å": {"its O to an inhibitor's H": 1.97, "its O to the face's Ti": 1.82}, "height_of_its_Ru_above_the_undisturbed_layer's_highest_heavy_atom_Å": -2.8, "bader_charge_of_the_bound_molecule_e": -1.41, "binding_energy_eV": {"r²SCAN+rVV10": -2.78, "rev-vdW-DF2": -1.86, "optB88-vdW": -2.16, "spread": "0.92 eV (33%)"}, "vibrations": "estimated", "desorption": {"log10_prefactor_per_second_at_250_C": 17.8, "log10_rate_constant_per_second": {"r²SCAN+rVV10": [-15.1, -8.8, -4.5], "rev-vdW-DF2": [-4.0, 0.2, 3.0], "optB88-vdW": [-7.6, 0.5]}}}, "fastest_reaction_by_r²SCAN+rVV10_at_250_C": {"equation": "RuO₄ → RuO₃* + O*", "doubts": ["Some of these results are doubtful; see the notes after them."], "sort": "scission of its Ru–O bond", "lengths_at_its_top_Å": {"Ru–O, parting": 2.15}, "barrier_eV": "Its top lies below the bound state that is given.", "reaction_energy_eV": {"r²SCAN+rVV10": -5.82, "rev-vdW-DF2": -4.52, "optB88-vdW": -4.81, "spread": "1.30 eV (22%)"}, "vibrations": "from the clean face and estimated", "notes_on_the_results": {"doubts": ["Its saddle wasn't followed down to the reactants and the products.", "The search moved inhibitors by up to 1.9 Å across the face, and the energies include that. No barrier to those moves was calculated, so the layer may block more than this shows.", "Other bonds changed too, or an inhibitor was pushed up, and the energies include that."]}}, "log10_rate_of_the_fastest_reaction_per_site_per_second": {"r²SCAN+rVV10": [4.3, 4.3, 4.2], "rev-vdW-DF2": [4.3, 4.3, 4.2], "optB88-vdW": [4.3, 4.3, 4.2], "spread": [0.0, 0.0, 0.0]}, "other_reactions": [{"equation": "RuO₄ → its products* (Ru–O parted)", "doubts": ["Some of these results are doubtful; see the notes after them."], "r²SCAN+rVV10": {"reaction_energy_eV": -5.77}, "notes_on_the_results": {"doubts": ["No barrier was found.", "That nothing hinders its way from the gas is the learned potential's finding alone.", "The search moved inhibitors by up to 1.8 Å across the face, and the energies include that. No barrier to those moves was calculated, so the layer may block more than this shows."]}}]}, "Si₃N₄": {"note": "These take the layer as given, though r²SCAN+rVV10 doesn't show it to stay at 150 or 350 °C.", "cell": "1.16 nm², with 137 atoms in the slab and its layer, 1×1 k-points and a cutoff of 540 eV", "doubts": ["Some of these results are doubtful; see the notes after them."], "not_searched": ["The clean face's reaction N–H* + RuO₄ → N–RuO₃(OH)* wasn't searched here."], "whole_molecule": {"held_by": "the charge that it has traded with the surface, with hydrogen bonding of its O to an inhibitor's H and hydrogen bonding of its O to the face's H", "shortest_distances_Å": {"its O to the face's H": 2.15, "its O to an inhibitor's H": 1.89}, "height_of_its_Ru_above_the_undisturbed_layer's_highest_heavy_atom_Å": -0.6, "bader_charge_of_the_bound_molecule_e": -0.67, "binding_energy_eV": {"r²SCAN+rVV10": -1.27, "rev-vdW-DF2": -1.1, "optB88-vdW": -1.34, "HSE06-D3(BJ)": -1.08, "spread": "0.26 eV (20%)"}, "vibrations": "estimated", "desorption": {"log10_prefactor_per_second_at_250_C": 15.4, "log10_rate_constant_per_second": {"r²SCAN+rVV10": [4.3, 6.1], "rev-vdW-DF2": [3.6, 5.9, 7.4], "optB88-vdW": [0.8, 3.6, 5.5], "HSE06-D3(BJ)": [3.8, 6.1, 7.5]}}}, "fastest_reaction_by_r²SCAN+rVV10_at_250_C": {"equation": "[C₄H₁₀N]H* + RuO₄ → [C₄H₁₀N]ORuO₂(OH)*, where the inhibitor's group is in square brackets", "sort": "an attack at a C–H bond of the inhibitor's, whose carbon is bonded to C", "lengths_at_its_top_Å": {"C–H, parting": 1.39, "H–O, forming": 1.17, "C–O, forming": 2.79}, "barrier_eV": {"r²SCAN+rVV10": 0.98, "rev-vdW-DF2": 0.97, "optB88-vdW": 1.05, "HSE06-D3(BJ)": 1.04, "spread": "0.08 eV (8%)"}, "reaction_energy_eV": {"r²SCAN+rVV10": -2.32, "rev-vdW-DF2": -1.82, "optB88-vdW": -1.98, "HSE06-D3(BJ)": -2.9, "spread": "1.08 eV (47%)"}, "vibrations": "calculated and estimated", "log10_prefactor_per_second_at_250_C": 11.3}, "note_on_the_rates": "They take the molecule to wait as the bound ion, whose coverage isn't known. An empty site's rate, which is an upper limit, has a log10 of 3.3 at 250 °C in r²SCAN+rVV10.", "log10_rate_of_the_fastest_reaction_per_site_per_second": {"r²SCAN+rVV10": [3.0, 2.8], "optB88-vdW": [0.6, 2.6, 2.6], "HSE06-D3(BJ)": [0.7, 1.0, 0.9]}, "notes_on_the_results": {"doubts": ["The bound precursor is partly or wholly an ion, with no bond to the face or the layer. Such ions repel, so this binding holds only for about one to a cell, and doesn't show that they would fill the sites."]}}}, "precursor_on_a_layer_with_one_molecule_missing": {"TiN(100)": {"note": "These take the layer as given, though r²SCAN+rVV10 doesn't show it to stay at 350 °C.", "cell": "1.78 nm², with 295 atoms in the slab and its layer, 2×2 k-points and a cutoff of 540 eV", "not_searched": ["No further reaction was searched, since in the learned potential the precursor reacts freely with the face itself.", "The products of scission of its Ru–O bond didn't keep their bonds as DFT relaxed them."], "whole_molecule": {"held_by": "bonding of its O to the face's Ti and hydrogen bonding of its O to an inhibitor's H", "shortest_distances_Å": {"its O to an inhibitor's H": 1.95, "its O to the face's Ti": 1.81}, "height_of_its_Ru_above_the_undisturbed_layer's_highest_heavy_atom_Å": -2.8, "bader_charge_of_the_bound_molecule_e": -1.39, "binding_energy_eV": {"r²SCAN+rVV10": -3.57, "rev-vdW-DF2": -2.63, "optB88-vdW": -3.01, "spread": "0.94 eV (26%)"}, "vibrations": "estimated", "desorption": {"log10_prefactor_per_second_at_250_C": 17.8, "log10_rate_constant_per_second": {"r²SCAN+rVV10": [-24.5, -16.4, -10.9], "rev-vdW-DF2": [-13.3, -7.3, -3.3], "optB88-vdW": [-17.8, -10.9, -6.3], "spread": [11.2, 9.1, 7.6]}}}, "fastest_reaction_by_r²SCAN+rVV10_at_250_C": {"equation": "RuO₄ → its products* (Ru–O parted)", "doubts": ["Some of these results are doubtful; see the notes after them."], "sort": "the reaction of a pose as DFT relaxed it", "reaction_energy_eV": {"r²SCAN+rVV10": -7.96, "rev-vdW-DF2": -6.55, "optB88-vdW": -6.97, "spread": "1.41 eV (18%)"}, "vibrations": "estimated", "notes_on_the_results": {"doubts": ["No barrier was found on the path to its product, so its rate is an upper limit.", "That nothing hinders its way from the gas is the learned potential's finding alone."]}}, "log10_rate_of_the_fastest_reaction_per_site_per_second": {"r²SCAN+rVV10": [4.3, 4.3, 4.2], "rev-vdW-DF2": [4.3, 4.3, 4.2], "optB88-vdW": [4.3, 4.3, 4.2], "spread": [0.0, 0.0, 0.0]}}, "Si₃N₄": {"note": "These take the layer as given, though r²SCAN+rVV10 doesn't show it to stay at 150 or 350 °C.", "cell": "1.16 nm², with 121 atoms in the slab and its layer, 1×1 k-points and a cutoff of 540 eV", "doubts": ["Some of these results are doubtful; see the notes after them."], "not_searched": ["The clean face's reaction N–H* + RuO₄ → N–RuO₃(OH)* wasn't searched here."], "whole_molecule": {"held_by": "the charge that it has traded with the surface, with hydrogen bonding of its O to the face's H", "shortest_distances_Å": {"its O to the face's H": 2.02}, "height_of_its_Ru_above_the_undisturbed_layer's_highest_heavy_atom_Å": -1.9, "bader_charge_of_the_bound_molecule_e": -0.43, "binding_energy_eV": {"r²SCAN+rVV10": -0.96, "rev-vdW-DF2": -0.85, "optB88-vdW": -1.02, "HSE06-D3(BJ)": -0.79, "spread": "0.23 eV (24%)"}, "vibrations": "estimated", "desorption": {"log10_prefactor_per_second_at_250_C": 15.4, "log10_rate_constant_per_second": {"r²SCAN+rVV10": [5.3, 7.2, 8.5], "rev-vdW-DF2": [6.7, 8.3, 9.5], "optB88-vdW": [4.5, 6.6, 8.0], "HSE06-D3(BJ)": [7.3, 8.8, 9.9], "spread": [2.8, 2.2, 1.9]}}}, "fastest_reaction_by_r²SCAN+rVV10_at_250_C": {"equation": "[C₄H₁₀N]H* + RuO₄ → [C₄H₁₀N]ORuO₂(OH)*, where the inhibitor's group is in square brackets", "doubts": ["Its way in between the inhibitors wasn't followed all the way from the gas, and may have a higher point.", "Some of these results are doubtful; see the notes after them."], "sort": "an attack at a C–H bond of the inhibitor's, whose carbon is bonded to C", "lengths_at_its_top_Å": {"C–H, parting": 1.41, "H–O, forming": 1.16, "C–O, forming": 2.63}, "barrier_eV": {"r²SCAN+rVV10": 1.0, "rev-vdW-DF2": 1.0, "optB88-vdW": 1.09, "HSE06-D3(BJ)": 0.86, "spread": "0.23 eV (23%)"}, "top_eV": {"r²SCAN+rVV10": 0.04, "rev-vdW-DF2": 0.16, "optB88-vdW": 0.07, "HSE06-D3(BJ)": 0.07, "spread": "0.12 eV"}, "reaction_energy_eV": {"r²SCAN+rVV10": -2.23, "rev-vdW-DF2": -1.81, "optB88-vdW": -1.93, "HSE06-D3(BJ)": -2.9, "spread": "1.09 eV (49%)"}, "vibrations": "calculated and estimated", "log10_prefactor_per_second_at_250_C": 11.2, "notes_on_the_results": {"doubts": ["The precursor reacts much more slowly here than on the full layer. That layer's easiest path was tried here too, less the missing molecule, and did worse than there. A real gap has full layer around it, so this doesn't show that it blocks better.", "Its saddle wasn't followed down to the reactants and the products."]}}, "log10_rate_of_the_fastest_reaction_per_site_per_second": {"r²SCAN+rVV10": [-0.2, -0.2, -0.2], "rev-vdW-DF2": [-1.3, -1.1], "optB88-vdW": [-0.7, -0.4, -0.4], "HSE06-D3(BJ)": [-0.5, -0.4, -0.4]}, "notes_on_the_results": {"doubts": ["The bound precursor is partly or wholly an ion, with no bond to the face or the layer. Such ions repel, so this binding holds only for about one to a cell, and doesn't show that they would fill the sites.", "The precursor binds less strongly here than on the full layer. That layer's pose was tried here too, less the missing molecule, and did worse than there.", "D3's coefficients for Ru switch near these structures, by a step of about 0.09 eV for each such atom, so HSE06-D3(BJ)'s values are less sure."]}}}, "run_times": {"about": "Measured hours of all the calculations that this pair draws on, most of which other records share. A card is a GPU.", "programs": ["dft", "dft", "PET-MAD-S 1.6.0", "dft-python", "simple-dftd3 1.7"], "r²SCAN+rVV10": {"core_hours": 2558.28}, "rev-vdW-DF2": {"core_hours": 241.3}, "optB88-vdW": {"core_hours": 215.14}, "HSE06-D3(BJ)": {"core_hours": 37.09, "card_hours": 0.15}, "ωB97M-V": {"core_hours": 11.74, "card_hours": 0.12}, "searches, and other runs": {"core_hours": 953.89, "card_hours": 0.34}}}